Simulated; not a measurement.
{"formula": "C14H30N8O4Pt", "space_group": "P-1", "property": "electric field gradients and quadrupole couplings", "method": {"name": "r²SCAN+rVV10", "program": "dft", "known_error": "In our tests on 74 crystals, 83 quadrupole couplings of various elements lay typically 10% from the measured ones, and within 25% four times in five, though small ones can be far off."}, "notes": ["The gradients are for atoms at rest. Vzz is the tensor's principal value of largest size. A coupling is the size of eQVzz/h, for the isotope's tabulated quadrupole moment Q (Stone, IAEA, INDC(NDS)-0833, 2021). A site's number counts its element's sites in the structure's order.", "Spin–orbit coupling is left out, which can move the gradients at and beside Pt. In our tests it moved some heavy elements' by next to nothing, and Bi's in Bi₂Se₃ by over half.", "Our tests had no ²H, and no ¹⁴N in a molecule. Where water or a CH₃, NH₃ or NH₄ group turns, a measured coupling is an average, and can be far smaller.", "The remaining notes are on the crystal's structure and ground state.", "In a crystal of molecules, the gap in r²SCAN+rVV10 was typically 35 to 45% narrower than by G₀W₀ in our tests."], "caution": "Some of these results are doubtful; see the notes after them.", "structure": {"cell": {"a": 6.872, "b": 7.337, "c": 9.814, "alpha": 109.59, "beta": 99.74, "gamma": 97.18}, "sites": [["Pt", "1a", 0, 0, 0], ["C", "2i", 0.1528, 0.4079, 0.6973], ["C", "2i", 0.157, 0.742, 0.74], ["C", "2i", 0.2356, 0.7232, 0.6103], ["C", "2i", 0.2609, 0.1925, 0.4836], ["C", "2i", 0.2679, 0.5447, 0.5304], ["C", "2i", 0.3707, 0.3094, 0.1022], ["C", "2i", 0.3765, 0.8044, 0.1827], ["O", "2i", 0.1117, 0.2559, 0.7284], ["O", "2i", 0.2965, 0.7525, 0.2917], ["N", "2i", 0.1188, 0.9124, 0.8204], ["N", "2i", 0.1184, 0.582, 0.7784], ["N", "2i", 0.1539, 0.2777, 0.0371], ["N", "2i", 0.2325, 0.3868, 0.5728], ["H", "2i", 0.0851, 0.3756, 0.1058], ["H", "2i", 0.147, 1.0172, 0.7762], ["H", "2i", 0.1353, 0.2987, 0.9377], ["H", "2i", 0.1272, 0.0822, 0.4639], ["H", "2i", 0.1536, 0.7587, 0.2762], ["H", "2i", 0.2641, 0.8462, 0.5743], ["H", "2i", 0.2831, 0.1958, 0.3773], ["H", "2i", 0.2971, 0.7083, 0.0694], ["H", "2i", 0.3206, 0.5193, 0.4289], ["H", "2i", 0.3698, 0.9569, 0.193], ["H", "2i", 0.3921, 0.1538, 0.539], ["H", "2i", 0.3919, 0.3137, 0.2158], ["H", "2i", 0.4333, 0.1876, 0.0388], ["H", "2i", 0.4512, 0.4478, 0.1031], ["H", "2i", 0.4658, 0.2101, 0.8009]], "relaxed_in": "r²SCAN+rVV10", "starting_structure": "a measured one from the Crystallography Open Database"}, "values": {"sites": {"Pt": {"Vzz_1e21_V_per_m2": null}, "C1": {"Vzz_1e21_V_per_m2": 2.22, "asymmetry": 0.92}, "C2": {"Vzz_1e21_V_per_m2": 2.83, "asymmetry": 0.36}, "C3": {"Vzz_1e21_V_per_m2": 1.16, "asymmetry": 0.7}, "C4": {"Vzz_1e21_V_per_m2": 3.7, "asymmetry": 0.04}, "C5": {"Vzz_1e21_V_per_m2": -3.3, "asymmetry": 0.56}, "C6": {"Vzz_1e21_V_per_m2": 2.94, "asymmetry": 0.06}, "C7": {"Vzz_1e21_V_per_m2": 3.66, "asymmetry": 0.05}, "O1": {"Vzz_1e21_V_per_m2": -12.7, "asymmetry": 0.84, "isotope": "17O", "quadrupole_coupling_size_MHz": 7.87, "highest_NQR_line_MHz": 2.14}, "O2": {"Vzz_1e21_V_per_m2": -16.7, "asymmetry": 0.93, "isotope": "17O", "quadrupole_coupling_size_MHz": 10.4, "highest_NQR_line_MHz": 2.77}, "N1": {"Vzz_1e21_V_per_m2": 3.53, "asymmetry": 0.9, "Vzz_axis": "at 46° to the line to its nearest atom, an H", "isotope": "14N", "quadrupole_coupling_size_MHz": 1.75, "highest_NQR_line_MHz": 1.7}, "N2": {"Vzz_1e21_V_per_m2": -6.27, "asymmetry": 0.83, "Vzz_axis": "at 62° to its shortest bond (to C)", "isotope": "14N", "quadrupole_coupling_size_MHz": 3.1, "highest_NQR_line_MHz": 2.97}, "N3": {"Vzz_1e21_V_per_m2": 3.58, "asymmetry": 0.8, "Vzz_axis": "towards a neighbouring C", "isotope": "14N", "quadrupole_coupling_size_MHz": 1.77, "highest_NQR_line_MHz": 1.68}, "N4": {"Vzz_1e21_V_per_m2": -7.06, "asymmetry": 0.08, "Vzz_axis": "at 89° to its shortest bond (to C)", "isotope": "14N", "quadrupole_coupling_size_MHz": 3.49, "highest_NQR_line_MHz": 2.69}, "H1": {"Vzz_1e21_V_per_m2": 2.79, "asymmetry": 0.09, "isotope": "2H", "quadrupole_coupling_size_MHz": 0.193, "highest_NQR_line_MHz": 0.149}, "H2": {"Vzz_1e21_V_per_m2": 3.37, "asymmetry": 0.15, "isotope": "2H", "quadrupole_coupling_size_MHz": 0.233, "highest_NQR_line_MHz": 0.183}, "H3": {"Vzz_1e21_V_per_m2": 2.93, "asymmetry": 0.07, "isotope": "2H", "quadrupole_coupling_size_MHz": 0.202, "highest_NQR_line_MHz": 0.155}, "H4": {"Vzz_1e21_V_per_m2": 2.76, "asymmetry": 0.07, "isotope": "2H", "quadrupole_coupling_size_MHz": 0.191, "highest_NQR_line_MHz": 0.147}, "H5": {"Vzz_1e21_V_per_m2": 3.51, "asymmetry": 0.16, "isotope": "2H", "quadrupole_coupling_size_MHz": 0.242, "highest_NQR_line_MHz": 0.191}, "H6": {"Vzz_1e21_V_per_m2": 2.92, "asymmetry": 0.08, "isotope": "2H", "quadrupole_coupling_size_MHz": 0.201, "highest_NQR_line_MHz": 0.155}, "H7": {"Vzz_1e21_V_per_m2": 2.81, "asymmetry": 0.1, "isotope": "2H", "quadrupole_coupling_size_MHz": 0.194, "highest_NQR_line_MHz": 0.151}, "H8": {"Vzz_1e21_V_per_m2": 2.61, "asymmetry": 0.09, "isotope": "2H", "quadrupole_coupling_size_MHz": 0.18, "highest_NQR_line_MHz": 0.139}, "H9": {"Vzz_1e21_V_per_m2": 2.81, "asymmetry": 0.07, "isotope": "2H", "quadrupole_coupling_size_MHz": 0.194, "highest_NQR_line_MHz": 0.149}, "H10": {"Vzz_1e21_V_per_m2": 2.69, "asymmetry": 0.09, "isotope": "2H", "quadrupole_coupling_size_MHz": 0.186, "highest_NQR_line_MHz": 0.144}, "H11": {"Vzz_1e21_V_per_m2": 2.67, "asymmetry": 0.06, "isotope": "2H", "quadrupole_coupling_size_MHz": 0.185, "highest_NQR_line_MHz": 0.141}, "H12": {"Vzz_1e21_V_per_m2": 2.84, "asymmetry": 0.06, "isotope": "2H", "quadrupole_coupling_size_MHz": 0.196, "highest_NQR_line_MHz": 0.15}, "H13": {"Vzz_1e21_V_per_m2": 2.78, "asymmetry": 0.05, "isotope": "2H", "quadrupole_coupling_size_MHz": 0.192, "highest_NQR_line_MHz": 0.146}, "H14": {"Vzz_1e21_V_per_m2": 2.77, "asymmetry": 0.07, "isotope": "2H", "quadrupole_coupling_size_MHz": 0.191, "highest_NQR_line_MHz": 0.147}, "H15": {"Vzz_1e21_V_per_m2": 2.7, "asymmetry": 0.08, "isotope": "2H", "quadrupole_coupling_size_MHz": 0.186, "highest_NQR_line_MHz": 0.144}}}, "ground_state": {"method": "r²SCAN+rVV10", "program": "dft", "energy_above_hull_meV_per_atom": 138, "magnetic_order": "none"}, "notes_on_the_results": {"notes": ["In 10²¹ V/m², Vzz comes out as +22.4 (asymmetry 0.82) at Pt. That isn't given as a value, since it's what is left of large parts that cancel, on which our codes have disagreed.", "By Löwdin's projections, N2's p orbital along the axis of Vzz holds 1.56 electrons, and the two across it 1.24 each on average; N3's p orbital along the axis of Vzz holds 1.23 electrons, and the two across it 1.46 each on average; N4's p orbital along the axis of Vzz holds 1.53 electrons, and the two across it 1.19 each on average. These counts move charge from anions to cations, so they compare only between sites with like neighbours, and to about 0.03 electron. In our tests such counts followed large changes of a gradient, but not always those of about 10%.", "Where the asymmetry is near 1, Vzz's sign and axis say little.", "The remaining notes are on the crystal's structure and ground state.", "Its volume ends 6% smaller than in the measured structure from which it began. The calculation leaves out thermal and zero-point expansion."]}, "run_times": {"this_property": ["r²SCAN+rVV10 single point with electric field gradients (57 atoms, 100 k-points): 21 s on 16 vCPUs (AMD EPYC).", "r²SCAN+rVV10 single point (57 atoms, 100 k-points): 40 s on 16 vCPUs (AMD EPYC).", "Together these used 16 vCPU-minutes."]}}